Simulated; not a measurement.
{"formula": "BaSr2Sb2", "space_group": "P-3m1", "property": "shifts of the vibrations at Γ with pressure", "method": {"name": "harmonic modes at Γ, from force constants by displacements in r²SCAN+rVV10, in cells with 2% less and more volume, with the shape and atoms relaxed", "program": "The DFT code, with our own scripts for the modes and their slopes", "known_error": "In our tests on 14 insulators without moments, half of 62 measured slopes, all under 10 cm⁻¹ per GPa, were met within 0.4, and nine in ten within 1.1."}, "notes": ["A Grüneisen parameter is −d ln ν/d ln V, and a slope is that times the frequency over the bulk modulus, both at zero pressure and 0 K.", "In our tests, two codes' Grüneisen parameters differed by up to 0.15 for lines above 170 cm⁻¹, and mostly by up to 0.4 for those from 90 to 150, and none under 90 was compared. For a line near 90 cm⁻¹ that pressure softens fast, they were −5.9 and −4.4.", "Polar modes are taken at their transverse frequencies.", "The values leave out spin–orbit coupling.", "The remaining notes are on the crystal's structure and ground state.", "The gap in r²SCAN+rVV10 is typically 20 to 30% too narrow, by our tests."], "structure": {"cell": {"a": 5.442, "c": 8.193}, "sites": [["Ba", "1a", 0, 0, 0], ["Sr", "2d", "1/3", "2/3", 0.3484], ["Sb", "2d", "1/3", "2/3", 0.765]], "relaxed_in": "r²SCAN+rVV10", "starting_structure": "a calculated one, made by putting other elements into a structure from the Materials Project or the Crystallography Open Database and relaxing it with the learned potential PET-OMat"}, "values": {"highest_mode_slope_cm-1_per_GPa": 4.9, "highest_mode_gruneisen_parameter": 0.8, "least_gruneisen_parameter_of_modes_from_50_cm-1": 0.1, "modes": [{"frequency_cm-1": 66, "symmetry": "Eg", "allowed_in": "Raman", "gruneisen_parameter": 1.3, "slope_cm-1_per_GPa": 3.7, "kinetic_energy_and_motion": "Sb 65%, Sr 35%"}, {"frequency_cm-1": 72, "symmetry": "Eu", "allowed_in": "infrared", "gruneisen_parameter": 2.9, "slope_cm-1_per_GPa": 9.0, "kinetic_energy_and_motion": "Ba 75%"}, {"frequency_cm-1": 90, "symmetry": "A2u", "allowed_in": "infrared", "gruneisen_parameter": 1.4, "slope_cm-1_per_GPa": 5.2, "kinetic_energy_and_motion": "Ba 50%, Sb 47%"}, {"frequency_cm-1": 97, "symmetry": "A1g", "allowed_in": "Raman", "gruneisen_parameter": 0.6, "slope_cm-1_per_GPa": 2.4, "kinetic_energy_and_motion": "Sb 99%"}, {"frequency_cm-1": 105, "symmetry": "A1g", "allowed_in": "Raman", "gruneisen_parameter": 0.5, "slope_cm-1_per_GPa": 2.3, "kinetic_energy_and_motion": "Sr 99%"}, {"frequency_cm-1": 108, "symmetry": "A2u", "allowed_in": "infrared", "gruneisen_parameter": 0.1, "slope_cm-1_per_GPa": 0.2, "kinetic_energy_and_motion": "Sr 65%, Ba 25%; stretches Sr–Sb"}, {"frequency_cm-1": 134, "symmetry": "Eu", "allowed_in": "infrared", "gruneisen_parameter": 0.7, "slope_cm-1_per_GPa": 4.2, "kinetic_energy_and_motion": "Sr 57%, Sb 43%; stretches Sr–Sb"}, {"frequency_cm-1": 138, "symmetry": "Eg", "allowed_in": "Raman", "gruneisen_parameter": 0.8, "slope_cm-1_per_GPa": 4.9, "kinetic_energy_and_motion": "Sr 65%, Sb 35%; stretches Sr–Sb"}], "bulk_modulus_GPa": 23, "percent_change_of_axes_for_1_percent_of_volume": {"a": 0.01, "c": 0.98}}, "ground_state": {"method": "r²SCAN+rVV10", "program": "dft", "energy_above_hull_meV_per_atom": 7, "magnetic_order": "none"}, "notes_on_the_results": {"notes": ["A separate calculation of its harmonic spectrum, by frozen waves, found no imaginary mode at its own wavevectors."]}, "run_times": {"this_property": ["r²SCAN+rVV10 relaxation in a fixed cell, 7 runs (5 atoms, 240 k-points): from 6 s (4 steps) to 9 s (1 step) on 16 vCPUs (AMD EPYC), summing to 52 s.", "r²SCAN+rVV10 finite-difference Γ-point phonons with their ground state, 3 runs (5 atoms, 100 k-points): 11 to 27 s each on 16 vCPUs, summing to 61 s.", "Together these used 30 vCPU-minutes."]}}